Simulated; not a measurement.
{"formula": "Hg2SbF5", "space_group": "P1", "property": "spin–orbit splittings at the band edges", "method": {"name": "r²SCAN with spin–orbit coupling", "program": "dft", "known_error": "In our tests on 11 semiconductors with no atom heavier than tellurium, r²SCAN's split-off energies were typically 5% under the measured ones (in Carrier and Wei, arXiv:cond-mat/0403409), while its gaps are usually too narrow, and its spin splittings have had only one test against measurement (Sakano et al., arXiv:1205.3005)."}, "notes": ["The bands, and so the gap, were made self-consistent with spin–orbit coupling, with no atom moved.", "Coordinates of k are in the reciprocal axes of the conventional cell.", "The remaining notes are on the crystal's structure and ground state.", "The gap of a halide in r²SCAN+rVV10 is typically 25 to 35% too narrow, by our tests."], "caution": "The crystal's structure or ground state is in some doubt; see the notes after the results.", "values": {"r²SCAN_gap_without_the_coupling_eV": 2.51, "r²SCAN_gap_with_the_coupling_eV": 2.53, "valence_top_at": "near k = (0.54, 0.44, 0.5)", "conduction_bottom_at": "near k = (0.45, 0.46, −0.41)", "valence_spin_splitting_meV": 11, "valence_spin_splitting_coefficient_α_eV_Å": 0.09, "conduction_spin_splitting_meV": 12}, "structure": {"cell": {"a": 4.952, "b": 4.986, "c": 5.628, "alpha": 91.25, "beta": 85.29, "gamma": 80.57}, "sites": [["Hg", "1a", 0, 0, 0], ["Hg", "1a", 0.2118, 0.3076, 0.7009], ["Sb", "1a", 0.5542, 0.5471, 0.4132], ["F", "1a", 0.3721, 0.9117, 0.3441], ["F", "1a", 0.473, 0.4236, 0.0993], ["F", "1a", 0.7364, 0.6966, 0.672], ["F", "1a", 0.8673, 0.6567, 0.2213], ["F", "1a", 0.8309, 0.2113, 0.4163]], "relaxed_in": "r²SCAN+rVV10", "starting_structure": "a calculated one from the Alexandria database"}, "ground_state": {"method": "r²SCAN+rVV10", "program": "dft", "energy_above_hull_meV_per_atom": 42, "magnetic_order": "none"}, "notes_on_the_results": {"notes": ["Without the coupling, neither edge is a threefold level that lies clear of the other bands, so no split-off energy is given.", "Spins at the valence edge: the band's two branches lie 11 meV apart. The edge lies 0.103 Å⁻¹ from the zone-boundary point k = (0.5, 0.5, 0.5), where time reversal makes them meet, and 1.2 meV higher than the band there. Near that point they part by 2αk, with a linear coefficient α of 0.09 eV Å roughly along [0 1 −1], 0.06 roughly along [3 3 2], and next to nothing at right angles to both. The spins mix Rashba's pattern with Dresselhaus's. Their component along any one axis makes up at most 69% of their squared length, with each direction of k weighted by its splitting squared. Rashba's pattern makes up 28% of the spins' squared length, with the same weights.", "Spins at the conduction edge: the band's two branches lie 12 meV apart. The edge lies 0.134 Å⁻¹ from the zone-boundary point k = (0.5, 0.5, 0.5), where time reversal makes them meet, and 21 meV lower than the band there. That is more than the splitting, so the edge has been moved by something else, and no linear coefficient describes it. Close to that point the band's branches part by 2αk, with α of 0.06 eV Å along [1 0 −3], under 0.05 roughly along [3 2 1], and next to nothing at right angles to both, which doesn't count as the edge's.", "The remaining notes are on the crystal's structure and ground state.", "The crystal's relaxation moved far from the starting structure."]}, "run_times": {"this_property": ["r²SCAN single point (8 atoms, 72 k-points): 20 s on 4 vCPUs (Intel Xeon).", "r²SCAN single point (8 atoms, 300 k-points): 10 s on 16 vCPUs (Intel Xeon).", "r²SCAN single point with band energies (8 atoms, 72 k-points, bands at 259 k-points): 22 s on 16 vCPUs (Intel Xeon).", "r²SCAN single point with band energies, 2 runs (8 atoms, 72 k-points): 16 s (bands at 30 k-points) and 27 s (bands at 46 k-points) on 4 vCPUs (Intel Xeon).", "r²SCAN+SOC single point with band energies (8 atoms, 72 k-points, with a search for the band edges over many further k-points): 81 s on 16 vCPUs (Intel Xeon).", "Together these used 34 vCPU-minutes."]}}